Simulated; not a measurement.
{"formula": "RbP7", "space_group": "Pbcm", "property": "electric field gradients and quadrupole couplings", "method": {"name": "r²SCAN+rVV10", "program": "dft", "known_error": "In our tests on 74 crystals, 83 quadrupole couplings of various elements lay typically 10% from the measured ones, and within 25% four times in five, though small ones can be far off."}, "notes": ["The gradients are for atoms at rest. Vzz is the tensor's principal value of largest size. A coupling is the size of eQVzz/h, for the isotope's tabulated quadrupole moment Q (Stone, IAEA, INDC(NDS)-0833, 2021). A site's number counts its element's sites in the structure's order.", "The remaining notes are on the crystal's structure and ground state.", "The gap in r²SCAN+rVV10 is typically 20 to 30% too narrow, by our tests."], "caution": "Some of these results are doubtful; see the notes after them.", "structure": {"cell": {"a": 8.824, "b": 9.247, "c": 9.686}, "sites": [["Rb", "4c", 0.2072, 0.25, 0], ["P", "4d", 0.0782, 0.6883, 0.25], ["P", "4d", 0.2469, 0.5225, 0.25], ["P", "4d", 0.4464, 0.6561, 0.25], ["P", "8e", 0.1659, 0.6187, 0.6346], ["P", "8e", 0.4036, 0.6777, 0.5909]], "relaxed_in": "r²SCAN+rVV10", "starting_structure": "a guess, made by putting other elements into another crystal's structure, and relaxing or resizing it with learned potentials"}, "values": {"sites": {"Rb": {"Vzz_1e21_V_per_m2": -3.42, "asymmetry": 0.2, "Vzz_axis": "towards a neighbouring P", "isotope": "87Rb", "quadrupole_coupling_size_MHz": 11.0, "highest_NQR_line_MHz": 5.56}, "P1": {"Vzz_1e21_V_per_m2": -8.68, "asymmetry": 0.49}, "P2": {"Vzz_1e21_V_per_m2": 11.4, "asymmetry": 0.82}, "P3": {"Vzz_1e21_V_per_m2": -8.72, "asymmetry": 0.08}, "P4": {"Vzz_1e21_V_per_m2": -6.64, "asymmetry": 0.91}, "P5": {"Vzz_1e21_V_per_m2": -9.68, "asymmetry": 0.16}}}, "ground_state": {"method": "r²SCAN+rVV10", "program": "dft", "energy_above_hull_meV_per_atom": 0, "magnetic_order": "none"}, "notes_on_the_results": {"notes": ["Where the asymmetry is near 1, Vzz's sign and axis say little."]}, "run_times": {"this_property": ["r²SCAN+rVV10 single point with electric field gradients (32 atoms, 54 k-points): 22 s on 16 vCPUs (Intel Xeon)."]}}